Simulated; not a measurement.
{"formula": "Zr4MnIr3", "space_group": "I4/mmm", "property": "orbital make-up of the electronic states", "method": {"name": "r²SCAN, with Löwdin's projections of the states", "program": "our DFT code", "known_error": "In our tests on 61 crystals, our DFT code and VASP agreed within 0.05 eV on a centre and 1 point on a share nine times in ten, but another choice of orbitals often changes a share by 10 to 60% of itself, and typically moves a centre by 0.1 eV, or by 0.3 for an early metal's d and 0.7 for a metal's p."}, "notes": ["Our DFT code projects the states on free atoms' orbitals, made orthogonal by Löwdin's method, and our own script averages over energy, so counts and shares are approximate.", "A shell's centre is the mean energy of the middle 80% of its filled states, over all its element's atoms, and its marks are the means around their 10% and 90% points. Its count includes its share of the bonds, so a formally empty shell has one too.", "Energies are from the Fermi level, and states are counted down to −12 eV, or −17 for Zr 4d. A shell may have gaps between its marks, so its centre is a mean and needn't be a level. Weight in a distant band can pull a mark far out, and the centre too.", "Densities of states are of both spins, and are converged to about 5%, except beside narrow peaks and in dips. Those at the Fermi level are averaged over about 0.1 eV, so beside a steep edge they take in its tail.", "The rest of the states lies in shells that aren't named, such as most elements' outer s, or in no orbital, as between the atoms. Most metals' empty p shells aren't projected on, so their neighbours' counts and shares take in part of that weight.", "These states are calculated without spin–orbit coupling, which would split Ir 5d.", "The remaining notes are on the crystal's structure and ground state.", "r²SCAN can give a metal moments that are too large, or that the real one lacks, and can choose the wrong order."], "structure": {"cell": {"a": 4.694, "c": 13.118}, "sites": [["Zr", "8g", 0, 0.5, 0.1256], ["Mn", "2a", 0, 0, 0], ["Ir", "2b", 0, 0, 0.5], ["Ir", "4e", 0, 0, 0.2339]], "relaxed_in": "r²SCAN", "starting_structure": "a calculated one from the Alexandria database"}, "values": {"filled_shells": {"Zr 4d": {"electrons_per_atom": 3.0, "centre_eV": -2.95, "lower_mark_eV": -5.1, "upper_mark_eV": -0.4}, "Mn 3d": {"electrons_per_atom": 5.7, "centre_eV": -2.66, "lower_mark_eV": -4.2, "upper_mark_eV": -0.5}, "Ir 5d": {"electrons_per_atom": 8.0, "centre_eV": -3.43, "lower_mark_eV": -4.7, "upper_mark_eV": -1.8}}, "states_at_the_fermi_level_per_eV_per_atom": 0.85, "mean_states_per_eV_per_atom_in_ranges_from_the_fermi_level": {"−1.5 to 0 eV": 0.57, "−0.3 to 0 eV": 0.91, "0 to 0.3 eV": 0.81, "0 to 1.5 eV": 1.06}, "shares_at_the_fermi_level_percent": {"Zr 4d": 46, "Ir 5d": 21, "Mn 3d": 18, "the rest": 16}, "states_at_the_fermi_level_per_eV_per_atom_of_its_element": {"Zr 4d": 0.78, "Mn 3d": 1.19, "Ir 5d": 0.47}}, "ground_state": {"method": "r²SCAN", "program": "our DFT code", "energy_above_hull_meV_per_atom": 114, "magnetic_order": "ferromagnetic"}, "notes_on_the_results": {"notes": ["Within 1.5 eV of the Fermi level the density of states, per eV and atom and averaged over about 0.1 eV, is highest (1.41) at +0.95 eV. Within 1.5 eV of the Fermi level it is lowest (0.35) at −1.20 eV."]}, "run_times": {"this_property": ["Our DFT code, r²SCAN single point with density of states (8 atoms, 8×8×8 k-mesh, 15×15×15 k-mesh for the density of states, spin-polarised): 45 s on 16 vCPUs (AMD EPYC)."]}}